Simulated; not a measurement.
{"formula": "PdPt6Cu", "space_group": "Fm-3m", "property": "electric field gradients and quadrupole couplings", "method": {"name": "r²SCAN", "program": "dft", "known_error": "These runs use's own PAW data, which differ from the ground state's."}, "notes": ["The gradients are for atoms at rest. Vzz is the tensor's principal value of largest size.", "Spin–orbit coupling is left out, which can move the gradients at and beside Pt. In our tests it moved some heavy elements' by next to nothing, and Bi's in Bi₂Se₃ by over half.", "We haven't compared a gradient at Pt with measurement, so the known error doesn't cover it."], "caution": "Some of these results are doubtful; see the notes after them.", "values": {"sites": {"Pd": {"Vzz_1e21_V_per_m2": 0.0}, "Pt": {"Vzz_1e21_V_per_m2": -1.2, "asymmetry": 0.45, "Vzz_axis": "along ⟨110⟩ (towards a neighbouring Pd)"}, "Cu": {"Vzz_1e21_V_per_m2": 0.0}}}, "structure": {"cell": {"a": 7.793}, "sites": [["Pd", "4a", 0, 0, 0], ["Pt", "24d", 0, 0.25, 0.25], ["Cu", "4b", 0.5, 0.5, 0.5]], "relaxed_in": "r²SCAN", "starting_structure": "a calculated one from the Open Quantum Materials Database"}, "ground_state": {"method": "r²SCAN", "program": "dft", "energy_above_hull_meV_per_atom": 3, "magnetic_order": "none"}, "notes_on_the_results": {"notes": ["At Pt, a coarser mesh of k-points changes the gradient by 13%.", "By Löwdin's projections in the DFT code, Pt's d orbitals hold 8.97 electrons, and dxy + dx²−y² − (dxz + dyz)/2 − dz² is −0.01, with z along the axis of Vzz. These counts move charge from anions to cations, so they compare only between sites with like neighbours, and to about 0.03 electron. A positive imbalance makes Vzz more positive, but uneven p orbitals, which aren't counted, often outweigh it.", "The gradient at Pt is what is left of large parts that cancel."]}, "run_times": {"this_property": ["r²SCAN single point with electric field gradients (8 atoms, 15×15×15 k-mesh): 57 s on 4 vCPUs (Intel Xeon).", "r²SCAN single point with electric field gradients on a coarser k-mesh as a check (8 atoms, 12×12×12 k-mesh): 13 s on 4 vCPUs (Intel Xeon).", "r²SCAN single point (8 atoms, 9×9×9 k-mesh): 14 s on 4 vCPUs (AMD EPYC).", "Together these used 5.6 vCPU-minutes."]}}